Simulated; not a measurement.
{"formula": "Sr2CrN3", "space_group": "Cmcm", "property": "magnetic ground state among collinear orders", "method": {"name": "r²SCAN", "program": "dft", "known_error": "On metals of V to Ni other than oxides and halides in our tests, it told rightly whether a magnet has a net moment or is an antiferromagnet in 82 of 96, made strong magnets' net moments 14% too large on average, and gave moments to 13 of 22 that have no magnetic order. Its competing phases and elements may have used any of our builds. Put on one zero, their energies agreed within 0.13 meV per atom in nine of ten, but about one magnetic run in fifty ended in another state."}, "notes": ["The moments are spins alone, and a site's is that within a sphere whose radius is about 0.4 of its atom's shortest bond.", "The polarisation is averaged over about 0.1 eV.", "Moments that are too large can reverse the polarisation's sign, as they do in iron.", "In our tests r²SCAN made most magnetic metals' net moments too large, a few by over half. A weak moment can be several times too large, and even a large one may not be real."], "caution": "Some of these results are doubtful; see the notes after them.", "structure": {"cell": {"a": 11.424, "b": 6.155, "c": 5.549}, "sites": [["Sr", "8g", 0.1472, 0.2638, 0.25], ["Cr", "4c", 0, 0.8155, 0.25], ["N", "4a", 0, 0, 0], ["N", "8g", 0.1323, 0.6754, 0.25]], "relaxed_in": "r²SCAN", "starting_structure": "a guess, made by putting other elements into another crystal's structure, and relaxing or resizing it with learned potentials"}, "values": {"magnetic_order": "ferromagnetic", "kind_of_order_is_decided_in_this_method": false, "net_moment_μB_per_formula_unit": 0.39, "magnetisation_T": 0.047, "site_moments_μB": {"Cr": 0.28}, "spin_polarisation_at_fermi_level_percent": 59, "list_of_orders": [{"order": "parallel spins", "energy_meV_per_magnetic_atom": 0}, {"order": "spins opposed in half of the Cr–Cr pairs at 3.59 Å, half at 6.40 Å and none at 6.49 Å", "energy_meV_per_magnetic_atom": 0.4}, {"order": "spins opposed in none of the Cr–Cr pairs at 3.59 Å, all at 6.40 Å and all at 6.49 Å", "energy_meV_per_magnetic_atom": 1.6}, {"order": "no moments", "energy_meV_per_magnetic_atom": 2.2}]}, "ground_state": {"method": "r²SCAN", "program": "dft", "energy_above_hull_meV_per_atom": 104}, "notes_on_the_results": {"notes": ["By their coarse meshes of k-points, the list's energies can be several meV off.", "The crystal lies 104 meV per atom above another structure of this formula, a measured one (COD 7012865) in space group P-1.", "The magnetic order is undecided, since the lowest states are too close to rank with confidence. One of them has opposed spins and no net moment, and the values are for another. The pairs that N bridges at over 140° are Cr–N–Cr at 3.59 Å (180°). DFT often gives a metal weak moments that the real one lacks, so this one's may not be real.", "This is the lowest state found from 15 collinear starts. The list's distances and energies, per Cr, are from rougher runs with fewer k-points, on the structure relaxed from parallel spins. With the two compared states relaxed and with the full k-points, the best other state lies 0.2 meV per Cr higher. The list leaves out further states, from +3.9 up."]}}